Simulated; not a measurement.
{"formula": "Ti3Co2Cu", "space_group": "P4/mmm", "property": "magnetic moments under pressure", "method": {"name": "r²SCAN, from cells of slightly less and more volume with the shape and atoms relaxed, at 0 K", "program": "dft", "known_error": "In our tests of r²SCAN on three strongly magnetic metals, the net moment's fall with pressure was within 12% of the measured one in two of them, but three times too small in YFe₂, and in 29 crystals whose d ln m/d ln V was 1 or more, another meta-GGA found no magnetic order in half, and typically differed by a factor of two in the rest."}, "notes": ["The remaining notes are on the crystal's structure and ground state.", "r²SCAN puts the magnetic metals Cr, Fe and Co too low in energy beside many of their compounds, so one that has been made can seem unstable, most of all where that element is among its competing phases.", "r²SCAN can give a metal moments that are too large, or that the real one lacks, and can choose the wrong order."], "structure": {"cell": {"a": 3.015, "c": 9.049}, "sites": [["Ti", "1a", 0, 0, 0], ["Ti", "2g", 0, 0, 0.3276], ["Co", "2h", 0.5, 0.5, 0.1659], ["Cu", "1d", 0.5, 0.5, 0.5]], "relaxed_in": "r²SCAN", "starting_structure": "a calculated one from the Alexandria database"}, "values": {"log_moment_slope_with_log_volume": 1.92, "hydrostatic_bulk_modulus_GPa": 150}, "ground_state": {"method": "r²SCAN", "program": "dft", "energy_above_hull_meV_per_atom": 37, "magnetic_order": "ferromagnetic"}, "notes_on_the_results": {"notes": ["With 2% less and more volume (steps of 0.02 in ln V), and the shape and atoms relaxed, in the same magnetic order, the pressure changes by +3.12 and −2.87 GPa, which is a bulk modulus of 150 GPa. Each 1% of volume changes a by 0.35% and c by 0.31%.", "The integral of the spin density's size, which is 0.82 μB per atom, changes by −3.95% when squeezed and by +3.73% when stretched, so d ln m/d ln V is 1.92. The net moment changes by +0.017 and −0.013 μB per formula unit."]}, "run_times": {"this_property": ["r²SCAN relaxation in a fixed cell, 5 runs (6 atoms, 1,024 k-points, spin-polarised): from 12 s (1 step) to 29 s (4 steps) on 16 vCPUs (Intel Xeon), summing to 1.8 min."]}}